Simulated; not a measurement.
{"series": "Ions by the loss of OMe from SiH₄₋ₙ(OMe)ₙ, in the gas", "what_changes": "the number of H ligands that OMe replaces, n", "about": "These values are gathered from the members' own records, and the series may have further members that aren't given here. A pair of members is compared in the methods that have both. The methods disagree on it if two put it in opposite orders, each by more than any stated margin, and it's otherwise too close to tell if one is within that margin. Signs are counted likewise. A percentage is null where the mean size is within the margin. Agreement between methods doesn't show that they're right.", "quantities": [{"quantity": "the threshold at 0 K of dissociative attachment, with the electron on what is lost, in eV", "methods_and_checks": ["A threshold is the least energy that an electron has to bring for the parts at rest, with no barrier or resonance calculated, and a negative one means that the step gives out energy. Single points in PySCF, in a triple-zeta basis with diffuse functions (quadruple zeta for CCSD(T)), on ωB97X-D3(BJ) structures, with a shared spin–orbit shift and, unless the value is vertical, zero-point energy. A member may never have been made. Each ion has the lowest form that any start reached. Other isomers weren't searched for, and may lie lower. Thresholds of attachment aren't checked against measurements."], "members": [{"member": "e⁻ + SiH3(OMe) → SiH3 + OCH3⁻", "ωB97M-V": 3.22, "PBE0-D3(BJ)": 3.02, "r²SCAN-D4": 2.95, "B2GP-PLYP-D3(BJ)": 3.19, "CCSD(T)": 3.19}, {"member": "e⁻ + SiH2(OMe)2 → SiH2(OMe) + OCH3⁻", "ωB97M-V": 3.56, "PBE0-D3(BJ)": 3.35, "r²SCAN-D4": 3.29, "B2GP-PLYP-D3(BJ)": 3.52, "CCSD(T)": 3.57}, {"member": "e⁻ + SiH(OMe)3 → SiH(OMe)2 + OCH3⁻", "ωB97M-V": 3.75, "PBE0-D3(BJ)": 3.52, "r²SCAN-D4": 3.47, "B2GP-PLYP-D3(BJ)": 3.69, "CCSD(T)": 3.76}, {"member": "e⁻ + Si(OMe)4 → Si(OMe)3 + OCH3⁻", "ωB97M-V": 3.89, "PBE0-D3(BJ)": 3.64, "r²SCAN-D4": 3.57, "B2GP-PLYP-D3(BJ)": 3.81, "CCSD(T)": 3.88}], "agreement": {"margin": 0.05, "all methods": {"on_each_member's_sign": {"agree": 4, "disagree": 0}, "on_each_pair's_order": {"agree": 6, "disagree": 0}}, "PBE0-D3(BJ) against ωB97M-V": {"on_each_member's_sign": {"agree": 4, "disagree": 0}, "on_each_pair's_order": {"agree": 6, "disagree": 0}, "mean_difference": -0.223, "mean_absolute_difference_as_percent_of_the_mean_size": 6.2, "mean_absolute_difference_in_changes_between_members_as_percent_of_their_mean_size": 7.7}, "r²SCAN-D4 against ωB97M-V": {"on_each_member's_sign": {"agree": 4, "disagree": 0}, "on_each_pair's_order": {"agree": 6, "disagree": 0}, "mean_difference": -0.285, "mean_absolute_difference_as_percent_of_the_mean_size": 7.9, "mean_absolute_difference_in_changes_between_members_as_percent_of_their_mean_size": 7.3}, "B2GP-PLYP-D3(BJ) against ωB97M-V": {"on_each_member's_sign": {"agree": 4, "disagree": 0}, "on_each_pair's_order": {"agree": 6, "disagree": 0}, "mean_difference": -0.0525, "mean_absolute_difference_as_percent_of_the_mean_size": 1.5, "mean_absolute_difference_in_changes_between_members_as_percent_of_their_mean_size": 7.7}, "CCSD(T) against ωB97M-V": {"on_each_member's_sign": {"agree": 4, "disagree": 0}, "on_each_pair's_order": {"agree": 6, "disagree": 0}, "mean_difference": -0.005, "mean_absolute_difference_as_percent_of_the_mean_size": 0.4, "mean_absolute_difference_in_changes_between_members_as_percent_of_their_mean_size": 6.4}}}, {"quantity": "the threshold at 0 K of dissociative ionisation, in eV", "methods_and_checks": ["A threshold is the least energy that an electron has to bring for the parts at rest, with no barrier or resonance calculated, and a negative one means that the step gives out energy. Single points in PySCF, in a triple-zeta basis with diffuse functions (quadruple zeta for CCSD(T)), on ωB97X-D3(BJ) structures, with a shared spin–orbit shift and, unless the value is vertical, zero-point energy. A member may never have been made. Each ion has the lowest form that any start reached. Other isomers weren't searched for, and may lie lower. The check that follows covers only the members that are marked as within it. On 16 measured thresholds of dissociative ionisation (of halomethanes, three hydrides and three carbonyls), ωB97M-V is off by a mean of 0.25 eV (2.1%), which passes the limit of 3% that was set beforehand, as do its trends."], "members": [{"member": "e⁻ + SiH3(OMe) → SiH3⁺ + OCH3 + 2 e⁻", "ωB97M-V": 12.66, "PBE0-D3(BJ)": 12.62, "r²SCAN-D4": 12.68, "B2GP-PLYP-D3(BJ)": 12.71, "CCSD(T)": 12.83}, {"member": "e⁻ + SiH2(OMe)2 → SiH2(OMe)⁺ + OCH3 + 2 e⁻", "ωB97M-V": 11.92, "PBE0-D3(BJ)": 11.84, "r²SCAN-D4": 11.85, "B2GP-PLYP-D3(BJ)": 11.95, "CCSD(T)": 12.08}, {"member": "e⁻ + SiH(OMe)3 → SiH(OMe)2⁺ + OCH3 + 2 e⁻", "ωB97M-V": 11.45, "PBE0-D3(BJ)": 11.35, "r²SCAN-D4": 11.35, "B2GP-PLYP-D3(BJ)": 11.45, "CCSD(T)": 11.62}, {"member": "e⁻ + Si(OMe)4 → Si(OMe)3⁺ + OCH3 + 2 e⁻", "ωB97M-V": 11.3, "PBE0-D3(BJ)": 11.18, "r²SCAN-D4": 11.17, "B2GP-PLYP-D3(BJ)": 11.29, "CCSD(T)": 11.45}], "agreement": {"margin": 0.05, "all methods": {"on_each_member's_sign": {"agree": 4, "disagree": 0}, "on_each_pair's_order": {"agree": 6, "disagree": 0}}, "PBE0-D3(BJ) against ωB97M-V": {"on_each_member's_sign": {"agree": 4, "disagree": 0}, "on_each_pair's_order": {"agree": 6, "disagree": 0}, "mean_difference": -0.085, "mean_absolute_difference_as_percent_of_the_mean_size": 0.7, "mean_absolute_difference_in_changes_between_members_as_percent_of_their_mean_size": 5.7}, "r²SCAN-D4 against ωB97M-V": {"on_each_member's_sign": {"agree": 4, "disagree": 0}, "on_each_pair's_order": {"agree": 6, "disagree": 0}, "mean_difference": -0.07, "mean_absolute_difference_as_percent_of_the_mean_size": 0.7, "mean_absolute_difference_in_changes_between_members_as_percent_of_their_mean_size": 10.5}, "B2GP-PLYP-D3(BJ) against ωB97M-V": {"on_each_member's_sign": {"agree": 4, "disagree": 0}, "on_each_pair's_order": {"agree": 6, "disagree": 0}, "mean_difference": 0.0175, "mean_absolute_difference_as_percent_of_the_mean_size": 0.2, "mean_absolute_difference_in_changes_between_members_as_percent_of_their_mean_size": 4.6}, "CCSD(T) against ωB97M-V": {"on_each_member's_sign": {"agree": 4, "disagree": 0}, "on_each_pair's_order": {"agree": 6, "disagree": 0}, "mean_difference": 0.162, "mean_absolute_difference_as_percent_of_the_mean_size": 1.4, "mean_absolute_difference_in_changes_between_members_as_percent_of_their_mean_size": 1.5}}}, {"quantity": "the threshold at 0 K of dissociative attachment, with the electron on what remains, in eV", "methods_and_checks": ["A threshold is the least energy that an electron has to bring for the parts at rest, with no barrier or resonance calculated, and a negative one means that the step gives out energy. Single points in PySCF, in a triple-zeta basis with diffuse functions (quadruple zeta for CCSD(T)), on ωB97X-D3(BJ) structures, with a shared spin–orbit shift and, unless the value is vertical, zero-point energy. A member may never have been made. Each ion has the lowest form that any start reached. Other isomers weren't searched for, and may lie lower. Thresholds of attachment aren't checked against measurements."], "members": [{"member": "e⁻ + SiH3(OMe) → SiH3⁻ + OCH3", "ωB97M-V": 3.24, "PBE0-D3(BJ)": 3.08, "r²SCAN-D4": 3.07, "B2GP-PLYP-D3(BJ)": 3.45, "CCSD(T)": 3.36}, {"member": "e⁻ + SiH2(OMe)2 → SiH2(OMe)⁻ + OCH3", "ωB97M-V": 3.64, "PBE0-D3(BJ)": 3.51, "r²SCAN-D4": 3.52, "B2GP-PLYP-D3(BJ)": 3.85, "CCSD(T)": 3.8}, {"member": "e⁻ + SiH(OMe)3 → SiH(OMe)2⁻ + OCH3", "ωB97M-V": 3.84, "PBE0-D3(BJ)": 3.72, "r²SCAN-D4": 3.75, "B2GP-PLYP-D3(BJ)": 4.04, "CCSD(T)": 4.01}, {"member": "e⁻ + Si(OMe)4 → Si(OMe)3⁻ + OCH3", "ωB97M-V": 3.82, "PBE0-D3(BJ)": 3.71, "r²SCAN-D4": 3.73, "B2GP-PLYP-D3(BJ)": 4.02, "CCSD(T)": 3.99}], "agreement": {"margin": 0.05, "all methods": {"on_each_member's_sign": {"agree": 4, "disagree": 0}, "on_each_pair's_order": {"agree": 5, "disagree": 0, "too_close_to_tell": 1}}, "PBE0-D3(BJ) against ωB97M-V": {"on_each_member's_sign": {"agree": 4, "disagree": 0}, "on_each_pair's_order": {"agree": 5, "disagree": 0, "too_close_to_tell": 1}, "mean_difference": -0.13, "mean_absolute_difference_as_percent_of_the_mean_size": 3.6, "mean_absolute_difference_in_changes_between_members_as_percent_of_their_mean_size": 8.1}, "r²SCAN-D4 against ωB97M-V": {"on_each_member's_sign": {"agree": 4, "disagree": 0}, "on_each_pair's_order": {"agree": 5, "disagree": 0, "too_close_to_tell": 1}, "mean_difference": -0.118, "mean_absolute_difference_as_percent_of_the_mean_size": 3.2, "mean_absolute_difference_in_changes_between_members_as_percent_of_their_mean_size": 13.6}, "B2GP-PLYP-D3(BJ) against ωB97M-V": {"on_each_member's_sign": {"agree": 4, "disagree": 0}, "on_each_pair's_order": {"agree": 5, "disagree": 0, "too_close_to_tell": 1}, "mean_difference": 0.205, "mean_absolute_difference_as_percent_of_the_mean_size": 5.6, "mean_absolute_difference_in_changes_between_members_as_percent_of_their_mean_size": 2.0}, "CCSD(T) against ωB97M-V": {"on_each_member's_sign": {"agree": 4, "disagree": 0}, "on_each_pair's_order": {"agree": 5, "disagree": 0, "too_close_to_tell": 1}, "mean_difference": 0.155, "mean_absolute_difference_as_percent_of_the_mean_size": 4.3, "mean_absolute_difference_in_changes_between_members_as_percent_of_their_mean_size": 8.1}}}]}